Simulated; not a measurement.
{"material": "amorphous Si₄₀B₃₇C₂₃ at 2.239 g/cm³", "family": "covalent amorphous films", "design": {"base": "Si", "second": "C", "second_percent": 23, "third": "B", "third_percent": 37, "fourth": null, "fourth_percent": 0, "packing": 90}, "nominal_atomic_percent": {"B": 37.0, "C": 23.0, "Si": 40.0}, "method": "One cell of this glass, which learned potentials quenched from the melt and DFT then relaxed. One cell's values scatter about the glass's. Springs hindered gas molecules from forming while it was hot, and where there is Si they also hinder any O from bonding to C or H. The density is an input. So fast a quench leaves far more dangling bonds than a real film has, and the composition may really crystallise or unmix. VASP then calculated the cells in r²SCAN+rVV10 at one k-point, without spin. A cell counts as relaxed if no force is over 0.15 eV/Å. A learned potential proposes how the ions follow a strain or a field, and directions in which it slides are pinned. That can leave one cell's modulus a fifth too high. The moduli are Voigt's averages, an upper bound. Neighbours are counted within 0.4 Å of the sum of their covalent radii but not across four-membered rings, and their means are over the atoms other than hydrogen. The mean bond length averages each kind of bond's median, and leaves out bonds to hydrogen. The formation energy is from the elements' crystals and molecules, whose runs had their own cutoff and k-meshes, with no correction. The electrons' responses are plain r²SCAN's. The spectrum is of independent electrons on a finer mesh, with the empty bands raised by HSE06's shift. The index is at 633 nm, from ε∞ in a finite field, with that spectrum's dispersion. A defect's absorption can pull a cell's index below √ε∞.", "check_against_measurements": {"summary": "Against measurements on deposited films, at their measured densities, this method's mean error, and its root-mean-square error in a change, were: Young's modulus 15% high and 31% (9 cases, and 4 with no value); index 31% high and 76% (10 cases, and 7 with no value); dielectric constant κ 4% low and 23% (13 cases, and 1 with no value). Over amorphous materials of all sorts, they were 1% high and 2% for 50 bond lengths, and 1% high and 13% for 53 coordination numbers. The index did no better than predicting no change. No formation energy or thermal conductivity was compared.", "properties": {"Young's modulus": {"bar": "missed, with an error in a change of 31%, against a bar of 22% and 143% for predicting no change", "least_change_taken_as_resolved": "37%"}, "dielectric constant κ": {"bar": "missed, with an error in a change of 23%, against a bar of 15% and 40% for predicting no change", "least_change_taken_as_resolved": "27%"}, "mean bond length": {"bar": "missed, with an error in a change of 2.7% among films, against a bar of 2% and 22% for predicting no change", "least_change_taken_as_resolved": "4%"}, "mean coordination number": {"bar": "missed, with an error in a change of 13% (15% among films), against a bar of 10% and 69% for predicting no change", "least_change_taken_as_resolved": "17%"}}, "failed": {"refractive index": "an error in a change of 76%, against a bar of 3.5% and 18% for predicting no change"}}, "atoms_in_the_cell": {"B": 36, "C": 23, "Si": 39}, "density_g_per_cm3": 2.239, "youngs_modulus_gpa": 170.789, "mean_coordination": 4.143, "mean_bond_length_angstrom": 1.941, "formation_energy_ev_per_atom": 0.303, "pressure_gpa": -8.326, "bulk_modulus_gpa": 88.21, "shear_modulus_gpa": 72.534, "hse06_gap_between_levels_at_gamma_ev": 0.231, "failures": ["It gave no response to a field. Its gap in r²SCAN is under 0.25 eV, which is too narrow for a finite field."], "structure_from_the_learned_potential": {"cubic_cell_side_angstrom": 10.93, "positions_angstrom": {"B": [[9.416, 10.166, 5.45], [10.204, 10.866, 6.77], [7.177, 1.006, 6.589], [9.392, 0.338, 8.165], [9.583, 0.937, 0.114], [6.839, 0.961, 0.357], [1.576, 10.037, 8.135], [6.472, 2.554, 6.594], [8.65, 10.862, 4.107], [10.215, 0.379, 9.65], [8.723, 0.681, 5.933], [8.745, 3.582, 1.048], [6.13, 3.897, 7.64], [7.422, 10.544, 5.374], [6.941, 1.63, 9.627], [1.54, 10.851, 0.323], [5.925, 2.963, 9.087], [7.553, 0.42, 8.291], [8.705, 1.207, 9.444], [8.385, 0.819, 1.256], [7.139, 10.547, 3.561], [10.617, 9.917, 8.651], [1.289, 2.757, 10.523], [0.018, 3.629, 5.05], [8.706, 5.73, 2.863], [0.954, 10.718, 9.654], [9.664, 9.297, 4.069], [8.438, 5.218, 5.135], [0.452, 1.179, 10.7], [7.94, 1.114, 2.893], [9.18, 7.722, 3.625], [9.15, 3.629, 5.402], [8.187, 2.12, 0.007], [6.846, 9.76, 8.381], [2.659, 10.433, 9.38], [8.19, 2.407, 6.034]], "C": [[5.456, 4.429, 4.327], [5.751, 5.36, 7.27], [5.737, 6.412, 2.005], [3.033, 5.512, 0.997], [3.841, 9.455, 4.471], [3.252, 6.516, 3.908], [3.561, 8.586, 1.554], [3.139, 4.72, 8.842], [6.117, 7.433, 4.856], [2.773, 3.368, 3.06], [2.412, 7.629, 9.819], [6.402, 9.516, 2.608], [4.252, 0.699, 2.236], [2.933, 2.59, 10.89], [6.52, 8.522, 7.682], [9.248, 6.243, 4.328], [8.166, 4.312, 2.364], [3.706, 7.217, 6.994], [5.444, 3.427, 1.457], [4.998, 7.085, 9.953], [3.247, 3.926, 5.942], [8.509, 7.207, 2.291], [4.038, 10.503, 10.099]], "Si": [[3.808, 5.254, 7.172], [4.868, 2.869, 5.344], [1.685, 9.185, 1.47], [3.367, 6.055, 10.139], [3.553, 4.688, 4.258], [6.308, 4.002, 10.777], [2.142, 7.932, 7.965], [0.242, 6.334, 7.769], [5.88, 1.604, 1.944], [6.694, 7.674, 3.012], [2.417, 10.587, 4.712], [3.885, 6.78, 2.134], [6.326, 6.434, 0.177], [5.913, 10.672, 9.905], [8.293, 7.77, 0.422], [1.172, 5.781, 1.465], [3.882, 8.577, 10.615], [5.383, 7.125, 8.083], [3.447, 1.623, 3.693], [7.29, 9.89, 0.932], [6.808, 8.781, 5.945], [1.392, 6.847, 3.737], [3.302, 0.783, 0.551], [10.022, 7.971, 9.42], [6.425, 5.632, 5.496], [4.511, 9.794, 2.759], [3.528, 3.719, 1.357], [4.027, 3.231, 9.516], [8.455, 2.899, 3.652], [4.143, 7.749, 5.123], [1.308, 4.103, 8.68], [6.204, 4.637, 2.62], [0.883, 3.475, 3.211], [0.856, 7.613, 10.861], [1.509, 3.068, 6.428], [0.715, 9.175, 3.6], [10.838, 5.692, 5.257], [1.245, 0.473, 6.614], [10.903, 3.625, 0.995]]}}, "structure_relaxed_by_dft": {"cubic_cell_side_angstrom": 10.93, "positions_angstrom": {"B": [[9.644, 10.313, 5.339], [10.146, 0.146, 6.702], [7.172, 0.979, 6.482], [9.43, 0.241, 8.184], [9.577, 0.979, 0.118], [6.808, 0.963, 0.314], [1.496, 9.999, 8.22], [6.501, 2.575, 6.615], [8.606, 10.815, 4.099], [10.224, 0.431, 9.637], [8.643, 0.678, 5.646], [8.731, 3.634, 1.039], [6.187, 3.913, 7.614], [7.252, 10.566, 5.287], [6.93, 1.62, 9.569], [1.574, 10.891, 0.34], [5.939, 2.97, 9.057], [7.546, 0.445, 8.253], [8.719, 1.176, 9.442], [8.349, 0.836, 1.226], [7.07, 10.576, 3.531], [10.644, 9.869, 8.822], [1.303, 2.777, 10.45], [0.031, 3.643, 5.029], [8.736, 5.769, 2.91], [0.924, 10.736, 9.711], [9.729, 9.287, 4.071], [8.369, 5.225, 5.181], [0.431, 1.209, 10.768], [7.958, 1.106, 2.871], [9.185, 7.708, 3.705], [9.061, 3.653, 5.408], [8.122, 2.12, 10.895], [6.926, 9.73, 8.357], [2.597, 10.461, 9.573], [8.223, 2.345, 6.031]], "C": [[5.446, 4.41, 4.334], [5.761, 5.375, 7.268], [5.734, 6.397, 1.996], [3.026, 5.493, 0.994], [3.838, 9.471, 4.465], [3.255, 6.5, 3.9], [3.56, 8.568, 1.554], [3.153, 4.717, 8.838], [6.086, 7.441, 4.839], [2.759, 3.357, 3.043], [2.423, 7.619, 9.847], [6.379, 9.522, 2.542], [4.239, 0.706, 2.234], [2.949, 2.58, 10.851], [6.561, 8.493, 7.687], [9.25, 6.262, 4.402], [8.2, 4.35, 2.369], [3.711, 7.222, 6.997], [5.459, 3.425, 1.451], [5.02, 7.047, 9.968], [3.257, 3.905, 5.958], [8.482, 7.232, 2.354], [4.065, 10.478, 10.111]], "Si": [[3.829, 5.252, 7.171], [4.847, 2.86, 5.36], [1.674, 9.187, 1.465], [3.367, 6.048, 10.141], [3.545, 4.671, 4.255], [6.454, 3.943, 10.807], [2.128, 7.918, 7.995], [0.239, 6.327, 7.784], [5.848, 1.601, 1.891], [6.671, 7.682, 2.997], [2.439, 10.616, 4.761], [3.885, 6.761, 2.125], [6.384, 6.423, 0.183], [5.906, 10.661, 9.855], [8.338, 7.771, 0.454], [1.144, 5.728, 1.458], [3.904, 8.538, 10.626], [5.39, 7.111, 8.089], [3.433, 1.634, 3.702], [7.27, 9.885, 0.877], [6.791, 8.773, 5.932], [1.393, 6.804, 3.794], [3.329, 0.79, 0.539], [10.026, 7.95, 9.483], [6.395, 5.639, 5.477], [4.501, 9.794, 2.721], [3.532, 3.712, 1.347], [4.04, 3.232, 9.494], [8.473, 2.905, 3.642], [4.134, 7.739, 5.122], [1.291, 4.108, 8.682], [6.192, 4.638, 2.638], [0.85, 3.487, 3.166], [0.866, 7.591, 10.92], [1.506, 3.06, 6.436], [0.781, 9.123, 3.643], [10.839, 5.678, 5.299], [1.244, 0.544, 6.691], [10.875, 3.578, 0.974]]}}, "run_times": ["melt and quenches on learned NEPs in LAMMPS, and an anneal on PET-MAD-S 1.6, 6 runs (97 to 102 atoms): 2,373 to 4,286 s each on 4 vCPUs (AMD EPYC, Intel Xeon).", "r²SCAN+rVV10 relaxation in VASP, 6 runs (97 to 102 atoms): 365 to 1,028 s each on 16 vCPUs (AMD EPYC, Intel Xeon).", "r²SCAN response to a field in VASP, with no result, 3 runs: 54 to 5,569 s each on 16 vCPUs (AMD EPYC, Intel Xeon).", "r²SCAN+rVV10 elastic constants in VASP, 6 runs (97 to 102 atoms): 643 to 1,664 s each on 16 vCPUs (AMD EPYC, Intel Xeon).", "HSE06 levels in VASP, 4 runs (97 to 102 atoms): 66 to 119 s each on 16 vCPUs (AMD EPYC, Intel Xeon).", "r²SCAN optical spectrum in VASP, 4 runs (97 to 102 atoms): 328 to 395 s each on 16 vCPUs (AMD EPYC).", "r²SCAN response to a field in VASP (98 atoms): 1,397 s on 16 vCPUs (Intel Xeon).", "a step, with no result: 315 s on 16 vCPUs (AMD EPYC)."]}